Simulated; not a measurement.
{"formula": "HfTi5N5", "space_group": "C2/m", "property": "electric field gradients and quadrupole couplings", "method": {"name": "r²SCAN", "program": "dft", "known_error": "In our tests on 74 crystals, 83 quadrupole couplings of various elements lay typically 10% from the measured ones, and within 25% four times in five, though small ones can be far off."}, "notes": ["The gradients are for atoms at rest. Vzz is the tensor's principal value of largest size. A coupling is the size of eQVzz/h, for the isotope's tabulated quadrupole moment Q (Stone, IAEA, INDC(NDS)-0833, 2021). A site's number counts its element's sites in the structure's order.", "Spin–orbit coupling is left out, which can move the gradients at and beside Hf. In our tests it moved some heavy elements' by next to nothing, and Bi's in Bi₂Se₃ by over half."], "caution": "Some of these results are doubtful; see the notes after them.", "structure": {"cell": {"a": 9.59, "b": 4.314, "c": 6.043, "beta": 108.58}, "sites": [["Hf", "2a", 0, 0, 0], ["Ti", "2c", 0, 0, 0.5], ["Ti", "4i", 0.3232, 0, 0.6661], ["Ti", "4i", 0.3276, 0, 0.1605], ["N", "2b", 0, 0.5, 0], ["N", "4i", 0.1683, 0, 0.8297], ["N", "4i", 0.1685, 0, 0.3399]], "relaxed_in": "r²SCAN", "starting_structure": "a calculated one from the Alexandria database"}, "values": {"sites": {"Hf": {"Vzz_1e21_V_per_m2": -4.09, "asymmetry": 0.55, "isotope": "177Hf", "quadrupole_coupling_size_MHz": 334, "highest_NQR_line_MHz": 69.2}, "Ti1": {"Vzz_1e21_V_per_m2": 3.66, "asymmetry": 0.25, "isotope": "49Ti", "quadrupole_coupling_size_MHz": 21.9, "highest_NQR_line_MHz": 4.65}, "Ti2": {"Vzz_1e21_V_per_m2": 1.19, "asymmetry": 0.86, "isotope": "49Ti", "quadrupole_coupling_size_MHz": 7.14, "highest_NQR_line_MHz": 1.41}, "Ti3": {"Vzz_1e21_V_per_m2": 0.63, "asymmetry": 0.11, "isotope": "49Ti", "quadrupole_coupling_size_MHz": 3.74, "highest_NQR_line_MHz": 0.8}, "N1": {"Vzz_1e21_V_per_m2": -1.93, "asymmetry": 0.33, "Vzz_axis": "along b (towards a neighbouring Hf)", "isotope": "14N", "quadrupole_coupling_size_MHz": 0.952, "highest_NQR_line_MHz": 0.791}, "N2": {"Vzz_1e21_V_per_m2": -0.66, "asymmetry": 0.74, "Vzz_axis": "along its bonds to Hf and Ti", "isotope": "14N", "quadrupole_coupling_size_MHz": 0.328, "highest_NQR_line_MHz": 0.307}, "N3": {"Vzz_1e21_V_per_m2": -0.97, "asymmetry": 0.94, "Vzz_axis": "along its bonds to Hf and Ti", "isotope": "14N", "quadrupole_coupling_size_MHz": 0.477, "highest_NQR_line_MHz": 0.47}}}, "ground_state": {"method": "r²SCAN", "program": "dft", "energy_above_hull_meV_per_atom": 36, "magnetic_order": "none"}, "notes_on_the_results": {"notes": ["By Löwdin's projections, N1's p orbital along the axis of Vzz holds 1.47 electrons, and the two across it 1.42 each on average; N2's p orbital along the axis of Vzz holds 1.43 electrons, and the two across it 1.42 each on average; N3's p orbital along the axis of Vzz holds 1.44 electrons, and the two across it 1.42 each on average. These counts move charge from anions to cations, so they compare only between sites with like neighbours, and to about 0.03 electron. In our tests an imbalance of under 0.2 electron followed the gradient poorly.", "At Hf, Ti1, Ti2 and Ti3, a coarser mesh of k-points may change the gradient by up to a quarter, or by 0.04 × 10²¹ V/m² where it is small.", "Where the asymmetry is near 1, Vzz's sign and axis say little."]}, "run_times": {"this_property": ["r²SCAN single point with electric field gradients, 2 runs (11 atoms): 14 s (864 k-points) and 21 s (1,617 k-points) on 16 vCPUs (AMD EPYC).", "r²SCAN single point (11 atoms, 864 k-points, spin-polarised): 68 s on 16 vCPUs (AMD EPYC).", "Together these used 27 vCPU-minutes."]}}